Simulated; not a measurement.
{"formula": "KTaB2O6", "space_group": "Pmn2_1", "property": "Seebeck coefficient against doping and temperature", "of": {"carriers": "holes"}, "method": {"name": "Boltzmann equation at a constant relaxation time, on r²SCAN's bands with spin–orbit coupling", "program": "The DFT code and BoltzTraP2 26.3.1", "known_error": "In our only tests with gaps over 1 eV in r²SCAN, on three oxides and TiCoSb, whose gaps reach 2.2 eV, it fell short of all 14 measured coefficients, typically by a third. Our checks add no k-points between the lines that a note describes, so a value can occasionally be off by several times what they show, above all where many bands cross near an edge, as in a supercell."}, "notes": ["Each mass is that of one parabolic band with as many holes and the same conductivity or Seebeck coefficient.", "The values without an axis are for grains of all orientations side by side.", "While one sign of carrier conducts, the coefficient depends on how the relaxation time changes with energy, and not on its length. The second set of values has scattering in proportion to the density of states, which in doped crystals missed measurements by more, nearly always falling short, and sometimes had the wrong sign.", "Doping only moves the Fermi level in the static crystal's bands, which is crude at 10²¹ per cm³. Phonon drag and polarons are left out, and whether the crystal can be so doped or so heated isn't calculated.", "The remaining notes are on the crystal's structure and ground state.", "In a wide-gap oxide of Ti, V, Nb, Ta, Mo or W, the gap in r²SCAN is typically 0 to 15% below the measured edge of absorption, by our tests."], "caution": "Some of these results are doubtful; see the notes after them.", "structure": {"cell": {"a": 7.429, "b": 3.91, "c": 9.285}, "sites": [["K", "2a", 0, 0.0279, 0], ["Ta", "2a", 0, 0.3125, 0.3923], ["B", "4b", 0.1661, 0.5156, 0.6808], ["O", "2a", 0, 0.5433, 0.7513], ["O", "2a", 0, 0.8414, 0.3929], ["O", "4b", 0.1833, 0.3617, 0.5509], ["O", "4b", 0.191, 0.3407, 0.2478]], "relaxed_in": "r²SCAN", "starting_structure": "a calculated one from the Materials Project"}, "values": {"net_doping_per_cm3": [1e+18, 1e+19, 1e+20, 1e+21], "seebeck_coefficient_microvolt_per_K": {"300 K": [715, 517, 319, 128], "600 K": [773, 575, 377, 178], "900 K": [804, 606, 407, 208]}, "seebeck_coefficient_with_scattering_by_density_of_states_microvolt_per_K": {"300 K": [677, 479, 287, 114], "600 K": [750, 552, 354, 158], "900 K": [780, 582, 384, 184]}, "seebeck_coefficient_by_axis_microvolt_per_K": {"a": {"300 K": [714, 516, 318, 127], "600 K": [770, 572, 373, 174], "900 K": [798, 600, 401, 201]}, "b": {"300 K": [715, 516, 319, 127], "600 K": [777, 578, 380, 183], "900 K": [812, 614, 415, 218]}, "c": {"300 K": [717, 518, 321, 128], "600 K": [773, 574, 376, 177], "900 K": [801, 603, 404, 205]}}, "conductivity_over_relaxation_time_1e18_per_ohm_m_s": {"300 K": [0.011, 0.11, 1.1, 10], "600 K": [0.0097, 0.097, 0.96, 9.2], "900 K": [0.0083, 0.083, 0.82, 7.8]}, "conductivity_over_relaxation_time_by_axis_1e18_per_ohm_m_s": {"a": {"300 K": [0.0082, 0.082, 0.82, 7.9], "600 K": [0.0073, 0.073, 0.72, 6.9], "900 K": [0.0061, 0.061, 0.61, 5.7]}, "b": {"300 K": [0.011, 0.11, 1.1, 10], "600 K": [0.0096, 0.096, 0.96, 9.2], "900 K": [0.0085, 0.085, 0.84, 8.1]}, "c": {"300 K": [0.013, 0.13, 1.3, 13], "600 K": [0.012, 0.12, 1.2, 12], "900 K": [0.01, 0.1, 1.0, 9.7]}}, "fermi_level_below_the_valence_band_top_eV": {"300 K": [-0.15, -0.09, -0.03, 0.06], "600 K": [-0.35, -0.23, -0.11, 0.03], "900 K": [-0.57, -0.39, -0.21, -0.02]}, "conductivity_mass_in_electron_masses": {"300 K": [2.6, 2.6, 2.6, 2.7], "600 K": [2.9, 2.9, 2.9, 3.1], "900 K": [3.4, 3.4, 3.4, 3.6]}, "seebeck_mass_in_electron_masses": {"300 K": [5.6, 5.6, 5.5, 4.9], "600 K": [4.4, 4.4, 4.3, 4.0], "900 K": [3.7, 3.7, 3.7, 3.4]}, "highest_power_factor_over_relaxation_time_1e10_W_per_m_K2_s": {"300 K": 18, "600 K": 29, "900 K": 34}, "doping_at_that_power_factor_per_cm3": {"300 K": 6e+20, "600 K": 1e+21, "900 K": 1e+21}, "seebeck_coefficient_at_that_power_factor_microvolt_per_K": {"300 K": 168, "600 K": 182, "900 K": 208}, "gap_of_these_bands_eV": 4.17}, "ground_state": {"method": "r²SCAN", "program": "dft", "energy_above_hull_meV_per_atom": 13, "magnetic_order": "none"}, "notes_on_the_results": {"notes": ["The bands have a gap of 4.17 eV, against a gap of 4.25 eV without spin–orbit coupling.", "Within 0.3 eV of their top, the valence bands have maxima at the zone-boundary point k = (0, 0.5, 0) (one valley), at the zone-boundary point k = (0.5, 0.5, 0.5) (one valley, 0.02 eV lower), at the zone-boundary point k = (0, 0.5, 0) (one valley, 0.04 eV lower), at a point near k = (0.35, 0.5, 0) (2 valleys, 0.24 eV lower) and further off at other points. Here k is in the reciprocal axes of the conventional cell. Valleys with a barrier of under 15 meV between them count as one. Where two bands cross, the interpolation can make the crossing look like a valley.", "The sums count the calculated bands' states within 1.2 eV of the band edges, with BoltzTraP2's limit on the Fermi function's argument (fd._FD_XMAX) set to 60. For the second set, our script finds the mean squared velocity at each energy in bins of 0.005 meV, on up to eight randomly shifted k-meshes.", "BoltzTraP2 interpolated the bands from 514 k-points that symmetry leaves distinct, and misses further points near the edges by about 1 meV. The crystal's lattice planes lie up to 9.3 Å apart, so each k-point near a band edge was put on a line of 12 across the zone, at right angles to those planes. As a check, the sums were repeated with lines of half as many, and with a Fourier series that is smoother from one line to the next, each time with other random shifts. That changes the given tables of Seebeck coefficients and conductivities by 4% or less, with a coefficient's size taken as at least 86 μV/K and at most 500.", "The highest power factor is sought among the dopings of 10¹⁷ to 10²¹ per cm³ that give the coefficient the carriers' own sign, and leave the Fermi level within 0.5 eV of the gap. At 900 K it is still rising at one of those limits."]}, "run_times": {"this_property": ["r²SCAN+SOC single point with band energies, 3 runs (20 atoms, 40 k-points): from 22 s (bands at 36 k-points) to 78 s (bands at 168 k-points) on 16 vCPUs (AMD EPYC), summing to 2.4 min.", "r²SCAN+SOC single point with band energies, 2 runs (20 atoms, 40 k-points, bands at 149 k-points): 70 s to 2.4 min each on 16 vCPUs (Intel Xeon).", "BoltzTraP2, band interpolation and Boltzmann transport, 3 runs (20 atoms, 34 bands): from 35 s (514 irreducible k-points) to 41 s (336 irreducible k-points) on 4 vCPUs (AMD EPYC), summing to 1.9 min.", "BoltzTraP2, band interpolation and search for valleys (20 atoms, 34 bands, 222 irreducible k-points): 3 s on 4 vCPUs (AMD EPYC).", "Together these used 1.7 vCPU-hours."]}}